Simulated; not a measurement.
{"formula": "In3SiF7", "space_group": "Cm", "property": "electronic permittivity and Born charges", "method": {"name": "HSE06 perturbation theory, with the ions held, on the structure from r²SCAN+rVV10", "program": "dft", "known_error": "In our tests of HSE06 on 19 crystals without moments, the electronic permittivity was typically 2% from the measured one, and at worst 35% too low."}, "notes": ["The indices and the reflectance, at normal incidence, hold well below the gap and above the vibrations, and the polarisability is by Clausius and Mossotti's relation. A single permittivity is a mean over directions, and the single index and the reflectance follow from the mean electronic permittivity. The principal indices are listed lowest first, and the birefringence is their spread.", "Tensors have x along a and y in the plane of a and b, and a Born tensor is that of the atom at its site's listed position, with a row for each direction of the field. An element's sites are numbered in the structure's order.", "The remaining notes are on the crystal's structure and ground state.", "The gap of a halide in r²SCAN+rVV10 is typically 25 to 35% too narrow, by our tests."], "caution": "Some of these results are doubtful; see the notes after them.", "structure": {"cell": {"a": 7.763, "b": 7.684, "c": 6.874, "beta": 116.73}, "sites": [["In", "2a", 0, 0, 0], ["In", "4b", 0.0281, 0.2422, 0.5516], ["Si", "2a", 0.5291, 0, 0.1073], ["F", "2a", 0.0543, 0, 0.3566], ["F", "2a", 0.3946, 0, 0.2496], ["F", "2a", 0.6687, 0, 0.9796], ["F", "4b", 0.1719, 0.3427, 0.2835], ["F", "4b", 0.3864, 0.1563, 0.9444]], "relaxed_in": "r²SCAN+rVV10", "starting_structure": "a calculated one from the Alexandria database"}, "values": {"electronic_permittivity": 3.69, "refractive_index": 1.92, "principal_refractive_indices": [1.834, 1.944, 1.984], "birefringence": 0.15, "reflectance_below_the_gap": 0.1, "electronic_polarisability_Å3_per_formula_unit": 20.7, "electronic_permittivity_tensor": [[3.68, 0, -0.29], [0, 3.78, 0], [-0.29, 0, 3.62]], "born_charges_e": [{"site": "In1", "mean": 1.94, "tensor": [[2.05, 0, -0.13], [0, 1.57, 0], [-0.24, 0, 2.21]]}, {"site": "In2", "mean": 1.89, "tensor": [[1.61, -0.11, -0.17], [-0.14, 1.84, 0.08], [-0.16, 0.25, 2.23]]}, {"site": "Si", "mean": 4.24, "tensor": [[3.85, 0, -0.36], [0, 4.39, 0], [-0.07, 0, 4.48]]}, {"site": "F1", "mean": -1.75, "tensor": [[-0.88, 0, 0.97], [0, -1.76, 0], [0.91, 0, -2.6]]}, {"site": "F2", "mean": -1.43, "tensor": [[-1.3, 0, 0.13], [0, -1.27, 0], [-0.08, 0, -1.72]]}, {"site": "F3", "mean": -1.31, "tensor": [[-1.98, 0, 0.4], [0, -0.85, 0], [0.53, 0, -1.11]]}, {"site": "F4", "mean": -1.41, "tensor": [[-1.38, 0.13, -0.08], [0.1, -1.23, 0.53], [-0.16, 0.47, -1.62]]}, {"site": "F5", "mean": -1.33, "tensor": [[-1.1, 0.01, -0.26], [-0.03, -1.64, 0.39], [-0.2, 0.48, -1.23]]}]}, "ground_state": {"method": "r²SCAN+rVV10", "program": "dft", "energy_above_hull_meV_per_atom": 32, "magnetic_order": "none"}, "notes_on_the_results": {"notes": ["Light that passes straight through the layers has indices of 1.912 and 1.944, which differ by 0.032.", "The structure's stability wasn't tested in HSE06. In r²SCAN+rVV10 a vibration at Γ is imaginary, at 56i cm⁻¹."]}, "run_times": {"this_property": ["HSE06 single point (11 atoms, 32 k-points): 17 s on 16 vCPUs (AMD EPYC).", "HSE06 DFPT permittivity and Born charges with their ground state (11 atoms, 32 k-points, further k-points of its own for the field's response): 93 s on 16 vCPUs (AMD EPYC).", "Together these used 29 vCPU-minutes."]}}